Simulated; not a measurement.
{"formula": "Cd4SeS3", "space_group": "Pmn2_1", "property": "point defect", "of": {"defect": "N on Se's site"}, "method": {"name": "HSE06 supercell at one k-point, with the atoms held where r²SCAN+rVV10 left them after a search in PBEsol, and corrected for its size", "program": "VASP 6.6.1, with our DFT code for the band gap and the permittivities, and pydefect 0.10.1 for the correction", "known_error": "Only two deep acceptors' levels were checked, which were 0.06 and 0.13 eV deeper than measured; it binds localised holes less deeply than our study in r²SCAN, by up to 2 eV in the widest gaps."}, "notes": ["Charges from +3 to −1 were calculated, in a supercell of 48 atoms whose images lie 9.9 Å apart. There, at one mean-value k-point, away from Γ, VASP relaxed 15 defect structures with PBEsol, and then, with r²SCAN+rVV10, the best at each charge that the defect held. A relaxation stops, often at its first step in the second functional, once it is predicted to gain under 4 meV more in the first or 8 meV in the second, and that gain is counted. One that runs out of steps may have up to 50 meV left. The size correction (after Kumagai and Oba) uses a static permittivity of 8.8 to 9.4 by axis.", "Only the nearest neighbours are listed, so longer bonds may be left out.", "The remaining notes are on the crystal's structure and ground state.", "The gap in r²SCAN+rVV10 is typically 20 to 30% too narrow, by our tests."], "caution": "Some of these results are doubtful; see the notes after them.", "values": {"host_band_gap_eV": 2.04, "stable_charges": [1, 0, -1], "further_charges_may_be_stable": true, "transition_levels": [{"charges": "+1/0", "above_valence_band_eV": 0.05, "below_conduction_band_eV": 1.99}, {"charges": "0/-1", "above_valence_band_eV": 0.46, "below_conduction_band_eV": 1.58}]}, "structure": {"cell": {"a": 8.371, "b": 7.25, "c": 6.812}, "sites": [["Cd", "2a", 0, 0.163, 0], ["Cd", "2a", 0, 0.8217, 0.4838], ["Cd", "4b", 0.2439, 0.6624, 0.9828], ["Se", "2a", 0, 0.1649, 0.6116], ["S", "2a", 0, 0.8295, 0.1113], ["S", "4b", 0.2491, 0.3342, 0.1104]], "relaxed_in": "r²SCAN+rVV10", "starting_structure": "a calculated one from the Alexandria database"}, "ground_state": {"method": "r²SCAN+rVV10", "program": "our DFT code", "energy_above_hull_meV_per_atom": 2, "magnetic_order": "none"}, "notes_on_the_results": {"notes": ["VASP then ran HSE06 on five of the defect's structures and on the perfect cell, with the atoms held. Those are the states that were stable in r²SCAN or might become so, and the hybrid hasn't tested any other charge. The valence-band top is the perfect cell's highest level, moved by r²SCAN's step from its k-point to the true top, and the gap of 2.0 eV is HSE06's by our DFT code.", "As the Fermi level rises through the gap, the defect's charge goes from +1 to 0, then −1. (+1/0) lies 0.05 eV above the valence-band top and 1.99 eV below the conduction-band bottom. (0/−1) lies 0.46 eV above the valence-band top and 1.58 eV below the conduction-band bottom.", "Counting from the valence-band top, the study from r²SCAN+rVV10's energies, in the same gap, has (0/−1) at 0.54 eV. That study's energy at a charge of 0 isn't plain r²SCAN's, whose self-interaction tends to spread a carrier. The trapped hole's energy is taken from its orbital, as calculated in the same structure without that carrier.", "At a charge of −1, it has 4 Cd at 2.18 Å, where Se had 4 Cd at 2.64 Å. At a charge of 0, with one unpaired electron and 64% of the atoms' spin on one N, it has 4 Cd at 2.19 to 2.27 Å, where Se had 4 Cd at 2.64 Å. At a charge of +1, it has 4 Cd at 2.11 to 2.20 Å, where Se had 4 Cd at 2.64 Å, and 2 S atoms have moved 1.0 to 1.1 Å off their sites, and two S have formed a bond of 2.12 Å.", "At a charge of +2, HSE06 leaves a force of 0.8 eV/Å, net of any in the perfect cell, on an atom of a localised state that misses being stable by 0.30 eV, so that state might gain up to some tenths of an eV by relaxing. With self-interaction taken out, the study in r²SCAN traps a hole 0.54 eV from the valence-band top, at a charge of 0. Methods can differ by half an eV or more on such a carrier, even on one structure.", "No starting structure put a second hole into the first one's distortion, so a state with two may lie lower than any here, which would deepen its level or add one.", "The level (+1/0) lies so near the valence-band top that the charge +1 may not be stable."]}, "run_times": {"this_property": ["Our DFT code, r²SCAN single point, 2 runs (16 atoms): 15 s (24 k-points) and 40 s (96 k-points) on 4 vCPUs (AMD EPYC).", "Our DFT code, r²SCAN single point with band energies (16 atoms, 24 k-points, bands at 72 k-points): 18 s on 16 vCPUs (AMD EPYC).", "Our DFT code, r²SCAN single point with band energies (16 atoms, 24 k-points, bands at 5 k-points): 21 s on 4 vCPUs (AMD EPYC).", "Our DFT code, HSE06 single point (16 atoms, 36 k-points): 2.8 min on 16 vCPUs (AMD EPYC).", "Our DFT code, r²SCAN single point with band energies (16 atoms, 54 k-points, bands at 4 k-points): 33 s on 4 vCPUs (Intel Xeon Platinum 8259CL).", "Our DFT code, r²SCAN DFPT Γ-point phonons, permittivity and Born charges with their ground state (16 atoms, 36 k-points, 100-point k-mesh for the density and further k-points of its own for the field's response): 7.2 min on 4 vCPUs (Intel Xeon 6975P-C).", "pydefect, finite-size charge corrections, 23 runs: 2 to 3 s each on 4 vCPUs, summing to 55 s.", "Its runs, timed or not, include those on the perfect crystal, and the semilocal search for the defect's structures."]}}